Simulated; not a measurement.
{"formula": "Fr4NaCl5", "space_group": "R-3m", "property": "spin–orbit splittings at the band edges", "method": {"name": "r²SCAN with spin–orbit coupling", "program": "dft", "known_error": "In our tests on 11 semiconductors with no atom heavier than tellurium, r²SCAN's split-off energies were typically 5% under the measured ones (in Carrier and Wei, arXiv:cond-mat/0403409), while its gaps are usually too narrow, and its spin splittings have had only one test against measurement (Sakano et al., arXiv:1205.3005)."}, "notes": ["The bands, and so the gap, were made self-consistent with spin–orbit coupling, with no atom moved.", "The crystal has an inversion, which with time reversal keeps every level twofold, so no band's spins are split.", "Coordinates of k are in the reciprocal axes of the conventional cell.", "The remaining notes are on the crystal's structure and ground state.", "Nearly all the compounds of Fr from which the hull is built are copies of like elements' compounds, so a missing competing phase is likelier than usual.", "The gap of a halide in r²SCAN+rVV10 is typically 25 to 35% too narrow, by our tests."], "structure": {"cell": {"a": 4.667, "c": 61.477}, "sites": [["Fr", "6c", 0, 0, 0.2028], ["Fr", "6c", 0, 0, 0.3915], ["Na", "3a", 0, 0, 0], ["Cl", "3b", 0, 0, 0.5], ["Cl", "6c", 0, 0, 0.0943], ["Cl", "6c", 0, 0, 0.3114]], "relaxed_in": "r²SCAN+rVV10", "starting_structure": "a guess, made by putting other elements into another crystal's structure, with its cell estimated from like compounds, by learned potentials and a fit to DFT's volumes"}, "values": {"r²SCAN_gap_without_the_coupling_eV": 4.78, "r²SCAN_gap_with_the_coupling_eV": 4.7, "valence_top_at": "zone-boundary point k = (0.5, 0, 0.5)", "conduction_bottom_at": "Γ", "valence_spin_splitting_meV": 0, "valence_spin_splitting_coefficient_α_eV_Å": 0, "conduction_spin_splitting_meV": 0, "conduction_spin_splitting_coefficient_α_eV_Å": 0}, "ground_state": {"method": "r²SCAN+rVV10", "program": "dft", "energy_above_hull_meV_per_atom": 83, "magnetic_order": "none"}, "notes_on_the_results": {"notes": ["Without the coupling, neither edge is a threefold level that lies clear of the other bands, so no split-off energy is given."]}, "run_times": {"this_property": ["r²SCAN single point, 2 runs (10 atoms): 25 s (25 k-points) and 59 s (121 k-points) on 4 vCPUs (Intel Xeon).", "r²SCAN single point with band energies, 2 runs (10 atoms, 25 k-points): 45 s (bands at 21 k-points) and 68 s (bands at 40 k-points) on 4 vCPUs (Intel Xeon).", "r²SCAN+SOC single point with band energies (10 atoms, 25 k-points, with a search for the band edges over many further k-points): 5.1 min on 16 vCPUs (Intel Xeon).", "Together these used 94 vCPU-minutes."]}}